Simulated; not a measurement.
{"formula": "HfNbSe4", "space_group": "P2/m", "property": "electric field gradients and quadrupole couplings", "method": {"name": "r²SCAN+rVV10", "program": "dft", "known_error": "In our tests on 74 crystals, 83 quadrupole couplings of various elements lay typically 10% from the measured ones, and within 25% four times in five, though small ones can be far off."}, "notes": ["The gradients are for atoms at rest. Vzz is the tensor's principal value of largest size. A coupling is the size of eQVzz/h, for the isotope's tabulated quadrupole moment Q (Stone, IAEA, INDC(NDS)-0833, 2021). A site's number counts its element's sites in the structure's order.", "Spin–orbit coupling is left out, which can move the gradients at and beside Hf. In our tests it moved some heavy elements' by next to nothing, and Bi's in Bi₂Se₃ by over half."], "caution": "Some of these results are doubtful; see the notes after them.", "structure": {"cell": {"a": 6.281, "b": 3.606, "c": 6.705, "beta": 107.61}, "sites": [["Hf", "1a", 0, 0, 0], ["Nb", "1e", 0.5, 0.5, 0], ["Se", "2m", 0.2561, 0, 0.7494], ["Se", "2n", 0.254, 0.5, 0.2524]], "relaxed_in": "r²SCAN+rVV10", "starting_structure": "a calculated one from the Alexandria database"}, "values": {"sites": {"Hf": {"Vzz_1e21_V_per_m2": -11.3, "asymmetry": 0.32, "isotope": "177Hf", "quadrupole_coupling_size_MHz": 922, "highest_NQR_line_MHz": 195}, "Nb": {"Vzz_1e21_V_per_m2": -5.74, "asymmetry": 0.32, "Vzz_axis": "at 57° to its shortest bond (to Se)", "isotope": "93Nb", "quadrupole_coupling_size_MHz": 44.4, "highest_NQR_line_MHz": 7.34}, "Se1": {"Vzz_1e21_V_per_m2": 2.63, "asymmetry": 0.99}, "Se2": {"Vzz_1e21_V_per_m2": 2.47, "asymmetry": 0.24}}}, "ground_state": {"method": "r²SCAN+rVV10", "program": "dft", "energy_above_hull_meV_per_atom": 72, "magnetic_order": "none"}, "notes_on_the_results": {"notes": ["By Löwdin's projections, Nb's d orbitals hold 3.96 electrons, and dxy + dx²−y² − (dxz + dyz)/2 − dz² is −0.09, with z along the axis of Vzz. These counts move charge from anions to cations, so they compare only between sites with like neighbours, and to about 0.03 electron. A positive imbalance makes Vzz more positive, but uneven p orbitals, which aren't counted, often outweigh it.", "At Hf, Se1 and Se2, a coarser mesh of k-points may change the gradient by up to a quarter, or by 0.04 × 10²¹ V/m² where it is small.", "Where the asymmetry is near 1, Vzz's sign and axis say little."]}, "run_times": {"this_property": ["r²SCAN+rVV10 single point with electric field gradients, 2 runs (6 atoms): 14 s (1,260 k-points) and 50 s (2,808 k-points) on 16 vCPUs.", "r²SCAN+rVV10 single point (6 atoms, 640 k-points): 12 s on 16 vCPUs (AMD EPYC).", "Together these used 20 vCPU-minutes."]}}